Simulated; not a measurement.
{"formula": "YAg2InO4", "space_group": "P-3m1", "property": "spin–orbit splittings at the band edges", "method": {"name": "r²SCAN with spin–orbit coupling", "program": "dft", "known_error": "In our tests on 11 semiconductors with no atom heavier than tellurium, r²SCAN's split-off energies were typically 5% under the measured ones (in Carrier and Wei, arXiv:cond-mat/0403409), while its gaps are usually too narrow, and its spin splittings have had only one test against measurement (Sakano et al., arXiv:1205.3005)."}, "notes": ["The bands, and so the gap, were made self-consistent with spin–orbit coupling, with no atom moved.", "The crystal has an inversion, which with time reversal keeps every level twofold, so no band's spins are split.", "Coordinates of k are in the reciprocal axes of the conventional cell.", "The remaining notes are on the crystal's structure and ground state.", "r²SCAN puts Cu's and Ag's filled d levels too high, so such a compound's gap is typically 0.8 to 1.5 eV too narrow, and can close."], "structure": {"cell": {"a": 3.399, "c": 12.514}, "sites": [["Ag", "2d", "1/3", "2/3", 0.2523], ["Y", "1a", 0, 0, 0], ["In", "1b", 0, 0, 0.5], ["O", "2d", "1/3", "2/3", 0.0874], ["O", "2d", "1/3", "2/3", 0.4185]], "relaxed_in": "r²SCAN", "starting_structure": "a calculated one from the Open Quantum Materials Database"}, "values": {"r²SCAN_gap_without_the_coupling_eV": 1.17, "r²SCAN_gap_with_the_coupling_eV": 1.15, "valence_top_at": "near k = (0.4, 0.2, 0.5)", "conduction_bottom_at": "Γ", "valence_spin_splitting_meV": 0, "valence_spin_splitting_coefficient_α_eV_Å": 0, "conduction_spin_splitting_meV": 0, "conduction_spin_splitting_coefficient_α_eV_Å": 0}, "ground_state": {"method": "r²SCAN", "program": "dft", "energy_above_hull_meV_per_atom": 20, "magnetic_order": "none"}, "notes_on_the_results": {"notes": ["Without the coupling, neither edge is a threefold level that lies clear of the other bands, so no split-off energy is given."]}, "run_times": {"this_property": ["r²SCAN+SOC single point with band energies (8 atoms, 98 k-points, with a search for the band edges over many further k-points): 8 s on 16 vCPUs (AMD EPYC)."]}}